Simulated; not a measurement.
{"material": "amorphous Ge₀.₈Si₀.₂O₂ on 4H-SiC", "family": "amorphous insulators on GaN and silicon carbide", "design": {"channel": "4H-SiC", "host": "Ge", "guest": "Si", "share": 0.2, "nitrogen": 0}, "what": "one periodic stack of amorphous Ge₀.₈Si₀.₂O₂ and 4H-SiC(0001), with two interfaces", "formula": "C120Ge28H24O82Si127", "method": "Quenched from the melt with the learned potential PET-MAD, and partly relaxed in r²SCAN with the channel's inner planes held. The barriers use this stack's line-up, HSE06 edges for the channel, and dielectric-dependent PBE0 edges for the vibrating glass. The channel is two mirrored halves, whose backs are capped with hydrogen and face each other across a gap.", "check_against_measurements": {"summary": "Barriers for holes were compared with 18 photoemission values from three groups, mostly of simple oxides on GaN. A change of insulator within one group's values was 0.63 eV off, against 1.03 eV for predicting no change, but among the metal oxides alone it was hardly better than predicting no change. Barriers for electrons failed the same check (1.6 eV off, no better than no change), and oxynitrides, the interface's own dipole and the other properties are unchecked.", "properties": {"barrier for holes": {"bar": "missed, with an error in a change of 0.63 eV, where 0.5 was allowed and predicting no change gives 1.03", "least_change_taken_as_resolved": "0.65 eV"}}, "failed": {"barrier for electrons": "an error in a change of 1.63 eV, against a bar of 0.50 and 1.60 for predicting no change"}}, "known_limit": "Against 12 measured cases on GaN and SiC, ten of this method's conduction edges were within about 0.8 eV, as often high as low. MgO's was about 3 eV too low, and that of an oxide of Al and Ti 1.5 eV too high. So a change in the barrier for electrons between insulators was no better than predicting none.", "caveats": ["By our own rule, a cell is partly crystallised if its cations' strongest Bragg peak is over half a perfect crystal's. Glassy ones have 0.15 to 0.4 of it, and some lie between.", "The hybrid's gaps of these glasses can miss those of real films by about 2 eV either way. Silica's is 9.9 eV against a measured 8.9 (Afanas'ev and Stesmans, 2000), and MgO's barriers on GaN are 2.3 eV for holes and 0.1 for electrons, against a measured 1.2 and 2.8 (Supardan and colleagues, 2019)."], "quench_ps": 13.8, "partly_crystallised": false, "strongest_bragg_peak_of_the_cations": 0.187, "barriers_ev": {"electrons": 0.882, "holes": 3.117}, "r2scan_gap_at_one_k_point_ev": 3.091, "largest_force_left_ev_angstrom": 0.073, "structure_from_learned_potential": {"lattice_angstrom": [[9.228, 5.328, 0.0], [-9.228, 5.328, 0.0], [0.0, 0.0, 47.045]], "sites_fractional": [["Si", 0.0005, 0.5026, 0.5825], ["Si", 0.1687, 0.8381, 0.5816], ["Si", 0.9989, 0.9992, 0.5839], ["Si", 0.174, 0.3399, 0.5848], ["Si", 0.3331, 0.6734, 0.5822], ["Si", 0.3342, 0.1684, 0.5816], ["Si", 0.5066, 0.5039, 0.5818], ["Si", 0.6565, 0.8252, 0.5824], ["Si", 0.4991, 0.0032, 0.5816], ["Si", 0.6668, 0.3354, 0.5821], ["Si", 0.8375, 0.673, 0.5824], ["Si", 0.8339, 0.1695, 0.5835], ["C", 0.1649, 0.6686, 0.569], ["C", 0.3338, 0.0029, 0.5677], ["C", 0.1655, 0.169, 0.5707], ["C", 0.3372, 0.5055, 0.5702], ["C", 0.4985, 0.8369, 0.5684], ["C", 0.5004, 0.3344, 0.5689], ["C", 0.6706, 0.6687, 0.5681], ["C", 0.8301, 0.9987, 0.5715], ["C", 0.6682, 0.1689, 0.5691], ["C", 0.834, 0.5036, 0.5694], ["C", 0.0021, 0.8371, 0.5688], ["C", 0.0039, 0.3355, 0.5703], ["Si", 0.166, 0.6668, 0.5289], ["Si", 0.3334, 0.0004, 0.5284], ["Si", 0.1659, 0.1671, 0.5297], ["Si", 0.3336, 0.5008, 0.5295], ["Si", 0.4997, 0.8339, 0.5287], ["Si", 0.5002, 0.3333, 0.5289], ["Si", 0.6675, 0.667, 0.5286], ["Si", 0.8326, 0.9997, 0.5299], ["Si", 0.667, 0.1669, 0.529], ["Si", 0.8334, 0.5008, 0.5291], ["Si", 0.0002, 0.834, 0.5289], ["Si", 0.001, 0.3336, 0.5296], ["C", 0.1667, 0.5, 0.5157], ["C", 0.3333, 0.8333, 0.5157], ["C", 0.1667, 1.0, 0.5157], ["C", 0.3333, 0.3333, 0.5157], ["C", 0.5, 0.6667, 0.5157], ["C", 0.5, 0.1667, 0.5157], ["C", 0.6667, 0.5, 0.5157], ["C", 0.8333, 0.8333, 0.5157], ["C", 0.6667, 1.0, 0.5157], ["C", 0.8333, 0.3333, 0.5157], ["C", 0.0, 0.6667, 0.5157], ["C", 0.0, 0.1667, 0.5157], ["Si", 0.1667, 0.5, 0.4755], ["Si", 0.3333, 0.8333, 0.4755], ["Si", 0.1667, 1.0, 0.4755], ["Si", 0.3333, 0.3333, 0.4755], ["Si", 0.5, 0.6667, 0.4755], ["Si", 0.5, 0.1667, 0.4755], ["Si", 0.6667, 0.5, 0.4755], ["Si", 0.8333, 0.8333, 0.4755], ["Si", 0.6667, 1.0, 0.4755], ["Si", 0.8333, 0.3333, 0.4755], ["Si", 0.0, 0.6667, 0.4755], ["Si", 0.0, 0.1667, 0.4755], ["C", 0.1667, 0.6667, 0.4621], ["C", 0.3333, 0.0, 0.4621], ["C", 0.1667, 0.1667, 0.4621], ["C", 0.3333, 0.5, 0.4621], ["C", 0.5, 0.8333, 0.4621], ["C", 0.5, 0.3333, 0.4621], ["C", 0.6667, 0.6667, 0.4621], ["C", 0.8333, 0.0, 0.4621], ["C", 0.6667, 0.1667, 0.4621], ["C", 0.8333, 0.5, 0.4621], ["C", 0.0, 0.8333, 0.4621], ["C", 0.0, 0.3333, 0.4621], ["Si", 0.1667, 0.6667, 0.4219], ["Si", 0.3333, 0.0, 0.4219], ["Si", 0.1667, 0.1667, 0.4219], ["Si", 0.3333, 0.5, 0.4219], ["Si", 0.5, 0.8333, 0.4219], ["Si", 0.5, 0.3333, 0.4219], ["Si", 0.6667, 0.6667, 0.4219], ["Si", 0.8333, 0.0, 0.4219], ["Si", 0.6667, 0.1667, 0.4219], ["Si", 0.8333, 0.5, 0.4219], ["Si", 0.0, 0.8333, 0.4219], ["Si", 0.0, 0.3333, 0.4219], ["C", 1.0, 0.5, 0.4087], ["C", 0.1667, 0.8333, 0.4087], ["C", 0.0, 0.0, 0.4087], ["C", 0.1667, 0.3333, 0.4087], ["C", 0.3333, 0.6667, 0.4087], ["C", 0.3333, 0.1667, 0.4087], ["C", 0.5, 0.5, 0.4087], ["C", 0.6667, 0.8333, 0.4087], ["C", 0.5, 1.0, 0.4087], ["C", 0.6667, 0.3333, 0.4087], ["C", 0.8333, 0.6667, 0.4087], ["C", 0.8333, 0.1667, 0.4087], ["Si", 1.0, 0.5, 0.3684], ["Si", 0.1667, 0.8333, 0.3684], ["Si", 0.0, 0.0, 0.3684], ["Si", 0.1667, 0.3333, 0.3684], ["Si", 0.3333, 0.6667, 0.3684], ["Si", 0.3333, 0.1667, 0.3684], ["Si", 0.5, 0.5, 0.3684], ["Si", 0.6667, 0.8333, 0.3684], ["Si", 0.5, 1.0, 0.3684], ["Si", 0.6667, 0.3333, 0.3684], ["Si", 0.8333, 0.6667, 0.3684], ["Si", 0.8333, 0.1667, 0.3684], ["C", 0.1667, 0.6667, 0.355], ["C", 0.3333, 0.0, 0.355], ["C", 0.1667, 0.1667, 0.355], ["C", 0.3333, 0.5, 0.355], ["C", 0.5, 0.8333, 0.355], ["C", 0.5, 0.3333, 0.355], ["C", 0.6667, 0.6667, 0.355], ["C", 0.8333, 0.0, 0.355], ["C", 0.6667, 0.1667, 0.355], ["C", 0.8333, 0.5, 0.355], ["C", 0.0, 0.8333, 0.355], ["C", 0.0, 0.3333, 0.355], ["H", 0.1667, 0.6667, 0.3323], ["H", 0.3333, 0.0, 0.3323], ["H", 0.1667, 0.1667, 0.3323], ["H", 0.3333, 0.5, 0.3323], ["H", 0.5, 0.8333, 0.3323], ["H", 0.5, 0.3333, 0.3323], ["H", 0.6667, 0.6667, 0.3323], ["H", 0.8333, 0.0, 0.3323], ["H", 0.6667, 0.1667, 0.3323], ["H", 0.8333, 0.5, 0.3323], ["H", 0.0, 0.8333, 0.3323], ["H", 0.0, 0.3333, 0.3323], ["Si", 0.0004, 0.5029, 0.0015], ["Si", 0.167, 0.8346, 0.0004], ["Si", 0.002, 0.9996, 0.9997], ["Si", 0.1583, 0.3307, 0.9988], ["Si", 0.3319, 0.6676, 0.0001], ["Si", 0.3321, 0.1765, 0.0004], ["Si", 0.5064, 0.4995, 0.0015], ["Si", 0.6574, 0.8258, 0.9978], ["Si", 0.498, 0.007, 0.9994], ["Si", 0.6699, 0.3329, 0.001], ["Si", 0.8339, 0.6693, 0.9998], ["Si", 0.831, 0.1661, 0.0006], ["C", 0.1679, 0.6687, 0.0144], ["C", 0.3309, 0.0051, 0.0126], ["C", 0.1632, 0.1689, 0.0137], ["C", 0.3326, 0.4982, 0.0115], ["C", 0.4975, 0.8364, 0.0121], ["C", 0.5026, 0.3331, 0.0145], ["C", 0.6675, 0.6688, 0.0137], ["C", 0.8295, 0.9954, 0.0114], ["C", 0.666, 0.1657, 0.0142], ["C", 0.8333, 0.5023, 0.0134], ["C", 0.0007, 0.8338, 0.0135], ["C", 0.9973, 0.3338, 0.0138], ["Si", 0.1671, 0.6672, 0.054], ["Si", 0.3328, 0.001, 0.0532], ["Si", 0.1659, 0.1671, 0.0535], ["Si", 0.3327, 0.4993, 0.0529], ["Si", 0.4998, 0.8342, 0.0529], ["Si", 0.5005, 0.333, 0.054], ["Si", 0.6672, 0.6676, 0.0535], ["Si", 0.8322, 0.9985, 0.0527], ["Si", 0.6664, 0.1662, 0.0538], ["Si", 0.8332, 0.5006, 0.0536], ["Si", 0.0002, 0.8335, 0.0535], ["Si", 0.9997, 0.3332, 0.0537], ["C", 0.1667, 0.5, 0.0668], ["C", 0.3333, 0.8333, 0.0668], ["C", 0.1667, 1.0, 0.0668], ["C", 0.3333, 0.3333, 0.0668], ["C", 0.5, 0.6667, 0.0668], ["C", 0.5, 0.1667, 0.0668], ["C", 0.6667, 0.5, 0.0668], ["C", 0.8333, 0.8333, 0.0668], ["C", 0.6667, 1.0, 0.0668], ["C", 0.8333, 0.3333, 0.0668], ["C", 0.0, 0.6667, 0.0668], ["C", 0.0, 0.1667, 0.0668], ["Si", 0.1667, 0.5, 0.107], ["Si", 0.3333, 0.8333, 0.107], ["Si", 0.1667, 1.0, 0.107], ["Si", 0.3333, 0.3333, 0.107], ["Si", 0.5, 0.6667, 0.107], ["Si", 0.5, 0.1667, 0.107], ["Si", 0.6667, 0.5, 0.107], ["Si", 0.8333, 0.8333, 0.107], ["Si", 0.6667, 1.0, 0.107], ["Si", 0.8333, 0.3333, 0.107], ["Si", 0.0, 0.6667, 0.107], ["Si", 0.0, 0.1667, 0.107], ["C", 0.1667, 0.6667, 0.1204], ["C", 0.3333, 0.0, 0.1204], ["C", 0.1667, 0.1667, 0.1204], ["C", 0.3333, 0.5, 0.1204], ["C", 0.5, 0.8333, 0.1204], ["C", 0.5, 0.3333, 0.1204], ["C", 0.6667, 0.6667, 0.1204], ["C", 0.8333, 0.0, 0.1204], ["C", 0.6667, 0.1667, 0.1204], ["C", 0.8333, 0.5, 0.1204], ["C", 0.0, 0.8333, 0.1204], ["C", 0.0, 0.3333, 0.1204], ["Si", 0.1667, 0.6667, 0.1606], ["Si", 0.3333, 0.0, 0.1606], ["Si", 0.1667, 0.1667, 0.1606], ["Si", 0.3333, 0.5, 0.1606], ["Si", 0.5, 0.8333, 0.1606], ["Si", 0.5, 0.3333, 0.1606], ["Si", 0.6667, 0.6667, 0.1606], ["Si", 0.8333, 0.0, 0.1606], ["Si", 0.6667, 0.1667, 0.1606], ["Si", 0.8333, 0.5, 0.1606], ["Si", 0.0, 0.8333, 0.1606], ["Si", 0.0, 0.3333, 0.1606], ["C", 1.0, 0.5, 0.1738], ["C", 0.1667, 0.8333, 0.1738], ["C", 0.0, 0.0, 0.1738], ["C", 0.1667, 0.3333, 0.1738], ["C", 0.3333, 0.6667, 0.1738], ["C", 0.3333, 0.1667, 0.1738], ["C", 0.5, 0.5, 0.1738], ["C", 0.6667, 0.8333, 0.1738], ["C", 0.5, 1.0, 0.1738], ["C", 0.6667, 0.3333, 0.1738], ["C", 0.8333, 0.6667, 0.1738], ["C", 0.8333, 0.1667, 0.1738], ["Si", 1.0, 0.5, 0.2141], ["Si", 0.1667, 0.8333, 0.2141], ["Si", 0.0, 0.0, 0.2141], ["Si", 0.1667, 0.3333, 0.2141], ["Si", 0.3333, 0.6667, 0.2141], ["Si", 0.3333, 0.1667, 0.2141], ["Si", 0.5, 0.5, 0.2141], ["Si", 0.6667, 0.8333, 0.2141], ["Si", 0.5, 1.0, 0.2141], ["Si", 0.6667, 0.3333, 0.2141], ["Si", 0.8333, 0.6667, 0.2141], ["Si", 0.8333, 0.1667, 0.2141], ["C", 0.1667, 0.6667, 0.2275], ["C", 0.3333, 0.0, 0.2275], ["C", 0.1667, 0.1667, 0.2275], ["C", 0.3333, 0.5, 0.2275], ["C", 0.5, 0.8333, 0.2275], ["C", 0.5, 0.3333, 0.2275], ["C", 0.6667, 0.6667, 0.2275], ["C", 0.8333, 0.0, 0.2275], ["C", 0.6667, 0.1667, 0.2275], ["C", 0.8333, 0.5, 0.2275], ["C", 0.0, 0.8333, 0.2275], ["C", 0.0, 0.3333, 0.2275], ["H", 0.1667, 0.6667, 0.2502], ["H", 0.3333, 0.0, 0.2502], ["H", 0.1667, 0.1667, 0.2502], ["H", 0.3333, 0.5, 0.2502], ["H", 0.5, 0.8333, 0.2502], ["H", 0.5, 0.3333, 0.2502], ["H", 0.6667, 0.6667, 0.2502], ["H", 0.8333, 0.0, 0.2502], ["H", 0.6667, 0.1667, 0.2502], ["H", 0.8333, 0.5, 0.2502], ["H", 0.0, 0.8333, 0.2502], ["H", 0.0, 0.3333, 0.2502], ["O", 0.835, 0.1874, 0.6185], ["Si", 0.9247, 0.5127, 0.7257], ["O", 0.5557, 0.2714, 0.6882], ["O", 0.1971, 0.3519, 0.6198], ["O", 0.9531, 0.4856, 0.8714], ["O", 0.4931, 0.4374, 0.8263], ["O", 0.7684, 0.8118, 0.6555], ["Ge", 0.2957, 0.0727, 0.8866], ["O", 0.3414, 0.0144, 0.6676], ["Ge", 0.8336, 0.3427, 0.6319], ["O", 0.6409, 0.5469, 0.6665], ["O", 0.0188, 0.0011, 0.9655], ["Ge", 0.9743, 0.2473, 0.9418], ["O", 0.7861, 0.63, 0.8574], ["O", 0.0164, 0.5167, 0.9669], ["O", 0.7801, 0.3544, 0.7216], ["O", 0.6994, 0.835, 0.8476], ["Ge", 0.0452, 0.0148, 0.9288], ["O", 0.6676, 0.1099, 0.689], ["Ge", 0.5959, 0.9075, 0.8342], ["O", 0.3369, 0.1609, 0.6165], ["O", 0.9043, 0.3116, 0.7856], ["O", 0.7065, 0.0602, 0.8142], ["Ge", 0.4259, 0.3597, 0.9424], ["O", 0.6833, 0.3277, 0.8448], ["Ge", 0.3708, 0.374, 0.7446], ["O", 0.1696, 0.822, 0.9653], ["O", 0.4322, 0.8966, 0.7124], ["O", 0.6063, 0.7785, 0.6151], ["O", 0.2184, 0.1235, 0.9145], ["O", 0.482, 0.4661, 0.7159], ["Ge", 0.5125, 0.9522, 0.8995], ["O", 0.2228, 0.8783, 0.8011], ["O", 0.8293, 0.1729, 0.9659], ["O", 0.433, 0.4929, 0.7737], ["O", 0.8469, 0.6959, 0.6177], ["O", 0.5446, 0.973, 0.8633], ["O", 0.5288, 0.8581, 0.6636], ["O", 0.1413, 0.3822, 0.673], ["O", 0.6855, 0.6728, 0.8], ["O", 0.5116, 0.2808, 0.9236], ["Si", 0.7066, 0.2745, 0.692], ["Ge", 0.533, 0.6799, 0.9333], ["O", 0.6833, 0.3283, 0.9665], ["O", 0.1616, 0.8685, 0.7159], ["O", 0.679, 0.8935, 0.7114], ["Si", 0.578, 0.9392, 0.6943], ["O", 0.6465, 0.1146, 0.9161], ["Ge", 0.6168, 0.6515, 0.6401], ["O", 0.0611, 0.4905, 0.7172], ["O", 0.3318, 0.2096, 0.9664], ["O", 0.83, 0.3642, 0.6679], ["O", 0.9882, 0.4936, 0.6175], ["O", 0.4007, 0.5715, 0.655], ["Ge", 0.5081, 0.222, 0.7767], ["Ge", 0.9808, 0.4982, 0.7885], ["O", 0.3768, 0.2143, 0.7528], ["O", 0.9478, 0.5686, 0.758], ["Ge", 0.3324, 0.0088, 0.6313], ["Ge", 0.0881, 0.3464, 0.7088], ["O", 0.4195, 0.2353, 0.8707], ["Ge", 0.1236, 0.8711, 0.8325], ["O", 0.6763, 0.6757, 0.9158], ["O", 0.9925, 0.9813, 0.6189], ["O", 0.1304, 0.6412, 0.9148], ["O", 0.4383, 0.7803, 0.8162], ["O", 0.6031, 0.1379, 0.7648], ["O", 0.4952, 0.0299, 0.9649], ["Ge", 0.8308, 0.6822, 0.9287], ["O", 0.536, 0.4988, 0.9674], ["Si", 0.5597, 0.5072, 0.7951], ["O", 0.0207, 0.8531, 0.6659], ["Si", 0.2654, 0.395, 0.6516], ["O", 0.5265, 0.5015, 0.6159], ["O", 0.9372, 0.9129, 0.7241], ["O", 0.9345, 0.1748, 0.7079], ["O", 0.1779, 0.8565, 0.6165], ["O", 0.4822, 0.0017, 0.6165], ["O", 0.1701, 0.7427, 0.847], ["Ge", 0.8472, 0.0108, 0.7266], ["O", 0.1651, 0.9949, 0.8601], ["O", 0.627, 0.7956, 0.9634], ["O", 0.8158, 0.0402, 0.7616], ["O", 0.8978, 0.6254, 0.7068], ["O", 0.9119, 0.5603, 0.815], ["Ge", 0.7838, 0.7489, 0.8315], ["O", 0.8437, 0.5352, 0.9166], ["Ge", 0.5054, 0.2878, 0.8384], ["Si", 0.9144, 0.8397, 0.6399], ["O", 0.4369, 0.1583, 0.8111], ["O", 0.6268, 0.4107, 0.7815], ["O", 0.9565, 0.1089, 0.9194], ["O", 0.6783, 0.3358, 0.6169], ["O", 0.9561, 0.3588, 0.918], ["Ge", 0.2584, 0.7412, 0.8146], ["O", 0.196, 0.3309, 0.7349], ["O", 0.3912, 0.4906, 0.9258], ["O", 0.1336, 0.3199, 0.9637], ["O", 0.9628, 0.8605, 0.8208], ["O", 0.3201, 0.6678, 0.9647], ["Ge", 0.366, 0.7179, 0.6509], ["O", 0.3543, 0.9649, 0.9038], ["O", 0.8417, 0.6798, 0.9656], ["O", 0.34, 0.3091, 0.6648], ["O", 0.1673, 0.5773, 0.7956], ["O", 0.2279, 0.7138, 0.6712], ["Ge", 0.1661, 0.6684, 0.9506], ["Ge", 0.285, 0.8718, 0.6923], ["Ge", 0.9876, 0.8133, 0.7028], ["O", 0.9787, 0.8412, 0.9153], ["Ge", 0.5045, 0.3994, 0.6837], ["O", 0.4823, 0.7863, 0.9128], ["Si", 0.9704, 0.5052, 0.9053], ["Ge", 0.5832, 0.1854, 0.9424], ["O", 0.3109, 0.6848, 0.6161], ["Ge", 0.754, 0.1391, 0.7809], ["Ge", 0.8339, 0.4993, 0.8483]]}, "structure_after_r2scan": {"lattice_angstrom": [[9.228, 5.328, 0.0], [-9.228, 5.328, 0.0], [0.0, 0.0, 47.045]], "sites_fractional": [["Si", 0.0017, 0.5008, 0.5823], ["Si", 0.1699, 0.836, 0.5816], ["Si", 0.0017, 0.9987, 0.5835], ["Si", 0.1712, 0.3346, 0.5843], ["Si", 0.3339, 0.6694, 0.5828], ["Si", 0.3348, 0.1666, 0.5815], ["Si", 0.5049, 0.504, 0.5826], ["Si", 0.6608, 0.8284, 0.5819], ["Si", 0.5002, 0.0012, 0.5817], ["Si", 0.668, 0.3342, 0.5824], ["Si", 0.8358, 0.6715, 0.5821], ["Si", 0.8344, 0.1669, 0.5824], ["C", 0.1666, 0.6672, 0.5694], ["C", 0.3347, 0.0011, 0.5678], ["C", 0.1666, 0.1669, 0.5702], ["C", 0.3355, 0.5019, 0.5702], ["C", 0.499, 0.8347, 0.5687], ["C", 0.5014, 0.3349, 0.5697], ["C", 0.6695, 0.6675, 0.5682], ["C", 0.8333, 0.9984, 0.5707], ["C", 0.668, 0.1674, 0.5689], ["C", 0.8348, 0.5031, 0.5696], ["C", 0.0023, 0.8347, 0.5691], ["C", 0.0038, 0.334, 0.5697], ["Si", 0.1664, 0.6665, 0.5291], ["Si", 0.3335, 0.0, 0.5285], ["Si", 0.1661, 0.1666, 0.5295], ["Si", 0.3335, 0.5002, 0.5296], ["Si", 0.4996, 0.8335, 0.5289], ["Si", 0.5004, 0.3337, 0.5292], ["Si", 0.6672, 0.6665, 0.5287], ["Si", 0.8333, 0.9997, 0.5296], ["Si", 0.6666, 0.1665, 0.529], ["Si", 0.8334, 0.5008, 0.5292], ["Si", 0.0002, 0.8334, 0.5289], ["Si", 0.0012, 0.3334, 0.5294], ["C", 0.1667, 0.5, 0.5157], ["C", 0.3333, 0.8333, 0.5157], ["C", 0.1667, 1.0, 0.5157], ["C", 0.3333, 0.3333, 0.5157], ["C", 0.5, 0.6667, 0.5157], ["C", 0.5, 0.1667, 0.5157], ["C", 0.6667, 0.5, 0.5157], ["C", 0.8333, 0.8333, 0.5157], ["C", 0.6667, 1.0, 0.5157], ["C", 0.8333, 0.3333, 0.5157], ["C", 0.0, 0.6667, 0.5157], ["C", 0.0, 0.1667, 0.5157], ["Si", 0.1667, 0.5, 0.4755], ["Si", 0.3333, 0.8333, 0.4755], ["Si", 0.1667, 1.0, 0.4755], ["Si", 0.3333, 0.3333, 0.4755], ["Si", 0.5, 0.6667, 0.4755], ["Si", 0.5, 0.1667, 0.4755], ["Si", 0.6667, 0.5, 0.4755], ["Si", 0.8333, 0.8333, 0.4755], ["Si", 0.6667, 1.0, 0.4755], ["Si", 0.8333, 0.3333, 0.4755], ["Si", 0.0, 0.6667, 0.4755], ["Si", 0.0, 0.1667, 0.4755], ["C", 0.1667, 0.6667, 0.4621], ["C", 0.3333, 0.0, 0.4621], ["C", 0.1667, 0.1667, 0.4621], ["C", 0.3333, 0.5, 0.4621], ["C", 0.5, 0.8333, 0.4621], ["C", 0.5, 0.3333, 0.4621], ["C", 0.6667, 0.6667, 0.4621], ["C", 0.8333, 0.0, 0.4621], ["C", 0.6667, 0.1667, 0.4621], ["C", 0.8333, 0.5, 0.4621], ["C", 0.0, 0.8333, 0.4621], ["C", 0.0, 0.3333, 0.4621], ["Si", 0.1667, 0.6667, 0.4219], ["Si", 0.3333, 0.0, 0.4219], ["Si", 0.1667, 0.1667, 0.4219], ["Si", 0.3333, 0.5, 0.4219], ["Si", 0.5, 0.8333, 0.4219], ["Si", 0.5, 0.3333, 0.4219], ["Si", 0.6667, 0.6667, 0.4219], ["Si", 0.8333, 0.0, 0.4219], ["Si", 0.6667, 0.1667, 0.4219], ["Si", 0.8333, 0.5, 0.4219], ["Si", 0.0, 0.8333, 0.4219], ["Si", 0.0, 0.3333, 0.4219], ["C", 1.0, 0.5, 0.4087], ["C", 0.1667, 0.8333, 0.4087], ["C", 0.0, 0.0, 0.4087], ["C", 0.1667, 0.3333, 0.4087], ["C", 0.3333, 0.6667, 0.4087], ["C", 0.3333, 0.1667, 0.4087], ["C", 0.5, 0.5, 0.4087], ["C", 0.6667, 0.8333, 0.4087], ["C", 0.5, 1.0, 0.4087], ["C", 0.6667, 0.3333, 0.4087], ["C", 0.8333, 0.6667, 0.4087], ["C", 0.8333, 0.1667, 0.4087], ["Si", 1.0, 0.5, 0.3684], ["Si", 0.1667, 0.8333, 0.3684], ["Si", 0.0, 0.0, 0.3684], ["Si", 0.1667, 0.3333, 0.3684], ["Si", 0.3333, 0.6667, 0.3684], ["Si", 0.3333, 0.1667, 0.3684], ["Si", 0.5, 0.5, 0.3684], ["Si", 0.6667, 0.8333, 0.3684], ["Si", 0.5, 1.0, 0.3684], ["Si", 0.6667, 0.3333, 0.3684], ["Si", 0.8333, 0.6667, 0.3684], ["Si", 0.8333, 0.1667, 0.3684], ["C", 0.1667, 0.6667, 0.355], ["C", 0.3333, 0.0, 0.355], ["C", 0.1667, 0.1667, 0.355], ["C", 0.3333, 0.5, 0.355], ["C", 0.5, 0.8333, 0.355], ["C", 0.5, 0.3333, 0.355], ["C", 0.6667, 0.6667, 0.355], ["C", 0.8333, 0.0, 0.355], ["C", 0.6667, 0.1667, 0.355], ["C", 0.8333, 0.5, 0.355], ["C", 0.0, 0.8333, 0.355], ["C", 0.0, 0.3333, 0.355], ["H", 0.1667, 0.6667, 0.3323], ["H", 0.3333, 0.0, 0.3323], ["H", 0.1667, 0.1667, 0.3323], ["H", 0.3333, 0.5, 0.3323], ["H", 0.5, 0.8333, 0.3323], ["H", 0.5, 0.3333, 0.3323], ["H", 0.6667, 0.6667, 0.3323], ["H", 0.8333, 0.0, 0.3323], ["H", 0.6667, 0.1667, 0.3323], ["H", 0.8333, 0.5, 0.3323], ["H", 0.0, 0.8333, 0.3323], ["H", 0.0, 0.3333, 0.3323], ["Si", 0.9993, 0.5005, 0.0015], ["Si", 0.166, 0.8322, 0.0003], ["Si", 0.0015, 0.9972, 0.9996], ["Si", 0.1578, 0.3288, 0.9991], ["Si", 0.3314, 0.6656, 0.0002], ["Si", 0.3308, 0.1737, 0.0003], ["Si", 0.5053, 0.4979, 0.0015], ["Si", 0.6572, 0.8239, 0.9978], ["Si", 0.497, 0.0045, 0.9994], ["Si", 0.6689, 0.3305, 0.0008], ["Si", 0.8329, 0.6664, 0.9998], ["Si", 0.8304, 0.1641, 0.0005], ["C", 0.1671, 0.6667, 0.0143], ["C", 0.33, 0.0029, 0.0125], ["C", 0.1626, 0.1667, 0.0136], ["C", 0.3322, 0.4967, 0.0116], ["C", 0.4972, 0.8346, 0.0121], ["C", 0.5017, 0.3312, 0.0142], ["C", 0.6669, 0.6668, 0.0137], ["C", 0.8297, 0.9941, 0.0112], ["C", 0.6654, 0.1637, 0.014], ["C", 0.8323, 0.4999, 0.0134], ["C", 0.9997, 0.8315, 0.0134], ["C", 0.9965, 0.3319, 0.0138], ["Si", 0.167, 0.6669, 0.0539], ["Si", 0.3325, 0.0007, 0.0531], ["Si", 0.1657, 0.1667, 0.0535], ["Si", 0.3326, 0.4989, 0.0529], ["Si", 0.4998, 0.834, 0.0529], ["Si", 0.5004, 0.3326, 0.0539], ["Si", 0.6672, 0.6672, 0.0535], ["Si", 0.8322, 0.9981, 0.0526], ["Si", 0.6663, 0.1659, 0.0537], ["Si", 0.8329, 0.5, 0.0535], ["Si", 0.0, 0.833, 0.0534], ["Si", 0.9994, 0.3329, 0.0537], ["C", 0.1667, 0.5, 0.0668], ["C", 0.3333, 0.8333, 0.0668], ["C", 0.1667, 1.0, 0.0668], ["C", 0.3333, 0.3333, 0.0668], ["C", 0.5, 0.6667, 0.0668], ["C", 0.5, 0.1667, 0.0668], ["C", 0.6667, 0.5, 0.0668], ["C", 0.8333, 0.8333, 0.0668], ["C", 0.6667, 1.0, 0.0668], ["C", 0.8333, 0.3333, 0.0668], ["C", 0.0, 0.6667, 0.0668], ["C", 0.0, 0.1667, 0.0668], ["Si", 0.1667, 0.5, 0.107], ["Si", 0.3333, 0.8333, 0.107], ["Si", 0.1667, 1.0, 0.107], ["Si", 0.3333, 0.3333, 0.107], ["Si", 0.5, 0.6667, 0.107], ["Si", 0.5, 0.1667, 0.107], ["Si", 0.6667, 0.5, 0.107], ["Si", 0.8333, 0.8333, 0.107], ["Si", 0.6667, 1.0, 0.107], ["Si", 0.8333, 0.3333, 0.107], ["Si", 0.0, 0.6667, 0.107], ["Si", 0.0, 0.1667, 0.107], ["C", 0.1667, 0.6667, 0.1204], ["C", 0.3333, 0.0, 0.1204], ["C", 0.1667, 0.1667, 0.1204], ["C", 0.3333, 0.5, 0.1204], ["C", 0.5, 0.8333, 0.1204], ["C", 0.5, 0.3333, 0.1204], ["C", 0.6667, 0.6667, 0.1204], ["C", 0.8333, 0.0, 0.1204], ["C", 0.6667, 0.1667, 0.1204], ["C", 0.8333, 0.5, 0.1204], ["C", 0.0, 0.8333, 0.1204], ["C", 0.0, 0.3333, 0.1204], ["Si", 0.1667, 0.6667, 0.1606], ["Si", 0.3333, 0.0, 0.1606], ["Si", 0.1667, 0.1667, 0.1606], ["Si", 0.3333, 0.5, 0.1606], ["Si", 0.5, 0.8333, 0.1606], ["Si", 0.5, 0.3333, 0.1606], ["Si", 0.6667, 0.6667, 0.1606], ["Si", 0.8333, 0.0, 0.1606], ["Si", 0.6667, 0.1667, 0.1606], ["Si", 0.8333, 0.5, 0.1606], ["Si", 0.0, 0.8333, 0.1606], ["Si", 0.0, 0.3333, 0.1606], ["C", 1.0, 0.5, 0.1738], ["C", 0.1667, 0.8333, 0.1738], ["C", 0.0, 0.0, 0.1738], ["C", 0.1667, 0.3333, 0.1738], ["C", 0.3333, 0.6667, 0.1738], ["C", 0.3333, 0.1667, 0.1738], ["C", 0.5, 0.5, 0.1738], ["C", 0.6667, 0.8333, 0.1738], ["C", 0.5, 1.0, 0.1738], ["C", 0.6667, 0.3333, 0.1738], ["C", 0.8333, 0.6667, 0.1738], ["C", 0.8333, 0.1667, 0.1738], ["Si", 1.0, 0.5, 0.2141], ["Si", 0.1667, 0.8333, 0.2141], ["Si", 0.0, 0.0, 0.2141], ["Si", 0.1667, 0.3333, 0.2141], ["Si", 0.3333, 0.6667, 0.2141], ["Si", 0.3333, 0.1667, 0.2141], ["Si", 0.5, 0.5, 0.2141], ["Si", 0.6667, 0.8333, 0.2141], ["Si", 0.5, 1.0, 0.2141], ["Si", 0.6667, 0.3333, 0.2141], ["Si", 0.8333, 0.6667, 0.2141], ["Si", 0.8333, 0.1667, 0.2141], ["C", 0.1667, 0.6667, 0.2275], ["C", 0.3333, 0.0, 0.2275], ["C", 0.1667, 0.1667, 0.2275], ["C", 0.3333, 0.5, 0.2275], ["C", 0.5, 0.8333, 0.2275], ["C", 0.5, 0.3333, 0.2275], ["C", 0.6667, 0.6667, 0.2275], ["C", 0.8333, 0.0, 0.2275], ["C", 0.6667, 0.1667, 0.2275], ["C", 0.8333, 0.5, 0.2275], ["C", 0.0, 0.8333, 0.2275], ["C", 0.0, 0.3333, 0.2275], ["H", 0.1667, 0.6667, 0.2502], ["H", 0.3333, 0.0, 0.2502], ["H", 0.1667, 0.1667, 0.2502], ["H", 0.3333, 0.5, 0.2502], ["H", 0.5, 0.8333, 0.2502], ["H", 0.5, 0.3333, 0.2502], ["H", 0.6667, 0.6667, 0.2502], ["H", 0.8333, 0.0, 0.2502], ["H", 0.6667, 0.1667, 0.2502], ["H", 0.8333, 0.5, 0.2502], ["H", 0.0, 0.8333, 0.2502], ["H", 0.0, 0.3333, 0.2502], ["O", 0.8352, 0.1799, 0.6172], ["Si", 0.9263, 0.472, 0.7231], ["O", 0.5759, 0.2777, 0.6792], ["O", 0.1822, 0.3321, 0.6193], ["O", 0.9595, 0.4766, 0.8713], ["O", 0.4956, 0.4048, 0.8247], ["O", 0.7867, 0.829, 0.6567], ["Ge", 0.2849, 0.0454, 0.8849], ["O", 0.3396, 0.0134, 0.6675], ["Ge", 0.8375, 0.3344, 0.631], ["O", 0.6266, 0.5668, 0.6684], ["O", 0.0203, 0.9961, 0.9654], ["Ge", 0.9754, 0.2423, 0.9421], ["O", 0.7894, 0.6071, 0.8538], ["O", 0.0158, 0.5132, 0.9668], ["O", 0.772, 0.3218, 0.7192], ["O", 0.7011, 0.809, 0.8444], ["Ge", 0.0431, 0.0054, 0.9287], ["O", 0.6516, 0.0808, 0.6856], ["Ge", 0.5979, 0.887, 0.8343], ["O", 0.3368, 0.1557, 0.6161], ["O", 0.9197, 0.2753, 0.7832], ["O", 0.7106, 0.0473, 0.8163], ["Ge", 0.4268, 0.3547, 0.9424], ["O", 0.6865, 0.3027, 0.8465], ["Ge", 0.3688, 0.328, 0.7426], ["O", 0.1688, 0.8183, 0.9651], ["O", 0.4192, 0.8848, 0.7116], ["O", 0.6295, 0.7983, 0.6155], ["O", 0.213, 0.1024, 0.9125], ["O", 0.485, 0.4272, 0.7153], ["Ge", 0.5097, 0.9376, 0.8998], ["O", 0.2238, 0.8546, 0.7982], ["O", 0.8284, 0.169, 0.9656], ["O", 0.4255, 0.4453, 0.772], ["O", 0.8367, 0.6972, 0.6183], ["O", 0.5485, 0.9498, 0.8638], ["O", 0.5074, 0.8093, 0.6656], ["O", 0.0891, 0.2647, 0.6724], ["O", 0.6795, 0.6386, 0.7971], ["O", 0.5091, 0.2736, 0.9233], ["Si", 0.7042, 0.25, 0.6886], ["Ge", 0.5299, 0.6685, 0.9345], ["O", 0.6809, 0.3243, 0.9661], ["O", 0.1534, 0.8647, 0.7159], ["O", 0.6508, 0.8616, 0.7138], ["Si", 0.5619, 0.9116, 0.694], ["O", 0.6393, 0.1042, 0.9156], ["Ge", 0.6462, 0.6719, 0.6381], ["O", 0.0556, 0.4377, 0.7146], ["O", 0.3295, 0.2057, 0.966], ["O", 0.8419, 0.3372, 0.6671], ["O", 0.9907, 0.4891, 0.6174], ["O", 0.317, 0.5176, 0.6631], ["Ge", 0.5149, 0.1883, 0.7759], ["Ge", 0.9864, 0.4618, 0.7866], ["O", 0.3825, 0.1731, 0.7516], ["O", 0.9524, 0.5275, 0.7556], ["Ge", 0.3352, 0.0057, 0.6312], ["Ge", 0.0694, 0.2827, 0.7088], ["O", 0.417, 0.2046, 0.8694], ["Ge", 0.1228, 0.8475, 0.8294], ["O", 0.6704, 0.661, 0.9163], ["O", 0.0041, 0.9833, 0.6187], ["O", 0.1298, 0.6346, 0.915], ["O", 0.4425, 0.7652, 0.8149], ["O", 0.6145, 0.1087, 0.7644], ["O", 0.4931, 0.0255, 0.9648], ["Ge", 0.8271, 0.6712, 0.9288], ["O", 0.5341, 0.4976, 0.9672], ["Si", 0.5573, 0.4704, 0.7931], ["O", 0.0214, 0.8352, 0.6662], ["Si", 0.2317, 0.3503, 0.6525], ["O", 0.5231, 0.5156, 0.6172], ["O", 0.8909, 0.8408, 0.7249], ["O", 0.9057, 0.1269, 0.7154], ["O", 0.1803, 0.8524, 0.6166], ["O", 0.4855, 0.0011, 0.6167], ["O", 0.1685, 0.7189, 0.844], ["Ge", 0.819, 0.954, 0.7298], ["O", 0.1583, 0.968, 0.8575], ["O", 0.6268, 0.7917, 0.9635], ["O", 0.7972, 0.9787, 0.7658], ["O", 0.9136, 0.5936, 0.7041], ["O", 0.909, 0.5165, 0.8128], ["Ge", 0.7821, 0.7214, 0.8277], ["O", 0.843, 0.5275, 0.9157], ["Ge", 0.5097, 0.2584, 0.8379], ["Si", 0.927, 0.8475, 0.6405], ["O", 0.4479, 0.1273, 0.8107], ["O", 0.6295, 0.3776, 0.7801], ["O", 0.9609, 0.1059, 0.9196], ["O", 0.684, 0.3362, 0.6172], ["O", 0.9549, 0.3512, 0.9181], ["Ge", 0.2609, 0.7193, 0.8121], ["O", 0.1915, 0.2741, 0.7325], ["O", 0.3872, 0.4805, 0.9257], ["O", 0.1336, 0.317, 0.9639], ["O", 0.961, 0.8313, 0.8166], ["O", 0.3195, 0.6639, 0.9647], ["Ge", 0.3351, 0.6812, 0.6534], ["O", 0.3455, 0.9397, 0.902], ["O", 0.8406, 0.6721, 0.9655], ["O", 0.3414, 0.2944, 0.662], ["O", 0.1737, 0.5532, 0.7938], ["O", 0.2077, 0.7112, 0.6703], ["Ge", 0.1654, 0.6644, 0.9508], ["Ge", 0.2756, 0.8684, 0.6916], ["Ge", 0.9767, 0.779, 0.7024], ["O", 0.9714, 0.8316, 0.9151], ["Ge", 0.5054, 0.3928, 0.6799], ["O", 0.4799, 0.7733, 0.9134], ["Si", 0.9714, 0.4981, 0.9053], ["Ge", 0.5819, 0.1795, 0.9423], ["O", 0.3217, 0.6744, 0.6169], ["Ge", 0.7604, 0.1057, 0.7817], ["Ge", 0.8376, 0.4748, 0.8469]]}, "definitions": "The barrier for holes is the channel's valence edge less the insulator's, and that for electrons is the insulator's conduction edge less the channel's. By our own rule, the glass's valence edge passes over one filled level for every 20 anions, which in oxides usually puts it 0.2 to 0.7 eV under the highest, and with nitrogen can put it further. Its conduction edge passes over up to as many empty levels that are spread over fewer than ten atoms.", "run_times": ["r²SCAN and HSE06 on the channel's crystal (8 atoms): 8 s on 16 vCPUs (Intel Xeon).", "melt, quench and vibrations of the glass with PET-MAD, 6 runs (120 atoms): 2,340 to 3,196 s each on 4 vCPUs (AMD EPYC).", "r²SCAN relaxation of the glass in the DFT code, 6 runs (120 atoms): 107 to 389 s each on 16 vCPUs (AMD EPYC, Intel Xeon).", "levels of the glass in the DFT code, once with HSE06 and twice with dielectric-dependent PBE0, 6 runs (120 atoms): 426 to 855 s each on 16 vCPUs (AMD EPYC, Intel Xeon).", "melt and quench of the insulator on the channel with PET-MAD, 10 runs (285 atoms): 647 to 4,274 s each on 16 vCPUs (AMD EPYC, Intel Xeon).", "r²SCAN relaxation of the stack in the DFT code, 10 runs (381 atoms): 244 to 818 s each on 16 vCPUs (Intel Xeon)."]}